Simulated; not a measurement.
{"formula": "Sr4AsS2Cl", "space_group": "I4/mmm", "property": "Bader charges", "method": {"name": "r²SCAN+rVV10, with Bader's analysis of the density", "program": "our DFT code", "known_error": "In our tests on over 100 crystals, our DFT code's and VASP's mean charges of an element differed by 0.01 e in the median, and by about 0.3 e at most, in perchlorates, where our DFT code's match a calculation with all the electrons."}, "notes": ["A Bader charge is not an oxidation state: in a salt it's usually smaller, and in an alloy it also counts how the atoms share the space.", "Our own script averages the atoms' charges, and gives any maximum of the density on a bond between two like atoms of a non-metal or metalloid to those atoms.", "The remaining notes are on the crystal's structure and ground state.", "The gap in r²SCAN+rVV10 is typically 20 to 30% too narrow, by our tests."], "structure": {"cell": {"a": 6.095, "c": 12.298}, "sites": [["Sr", "4c", 0, 0.5, 0], ["Sr", "4e", 0, 0, 0.2421], ["As", "2a", 0, 0, 0], ["S", "4d", 0, 0.5, 0.25], ["Cl", "2b", 0, 0, 0.5]], "relaxed_in": "r²SCAN+rVV10", "starting_structure": "a calculated one from the Alexandria database"}, "values": {"mean_charges_e": {"Sr": 1.49, "As": -1.99, "S": -1.55, "Cl": -0.89}, "mean_basin_volumes_Å3": {"Sr": 19.5, "As": 43.5, "S": 37.4, "Cl": 32.0}}, "ground_state": {"method": "r²SCAN+rVV10", "program": "our DFT code", "energy_above_hull_meV_per_atom": 16, "magnetic_order": "none"}, "run_times": {"this_property": ["Our DFT code, r²SCAN+rVV10 single point with Bader charges (8 atoms, 200 k-points): 15 s on 4 vCPUs (Intel Xeon)."]}}